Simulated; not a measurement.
{"formula": "Ba3LaHf2O9", "space_group": "P-3m1", "property": "magnetic ordering temperature, exchange couplings and magnons", "method": {"name": "r²SCAN linear response, with a classical Monte Carlo", "program": "The DFT code and UppASD 6.0.2"}, "notes": ["These values belong to the calculated collinear order, which may well not be the real one, and another order would have others.", "The spins are turned slightly, with all the electrons free to relax, and the energy is mapped on E = −Σ J e·e over pairs of unit vectors, so a positive J favours parallel spins.", "The Curie–Weiss temperature is much rougher than an ordering temperature, and can have the wrong sign where couplings compete.", "A coupling's neighbours are the number of such pairs that an atom of its first site has, on average.", "An element's sites are numbered as they come in the structure.", "The values leave out spin–orbit coupling.", "The remaining notes are on the crystal's structure and ground state.", "r²SCAN can give a metal moments that are too large, or that the real one lacks, and can choose the wrong order."], "caution": "Some of these results are doubtful; see the notes after them.", "structure": {"cell": {"a": 6.093, "c": 7.581}, "sites": [["Ba", "1a", 0, 0, 0], ["Ba", "2d", "1/3", "2/3", 0.3228], ["La", "1b", 0, 0, 0.5], ["Hf", "2d", "1/3", "2/3", 0.8437], ["O", "3e", 0.5, 0, 0], ["O", "6i", 0.1761, 0.8239, 0.6871]], "relaxed_in": "r²SCAN", "starting_structure": "a calculated one from the Alexandria database"}, "values": {"curie_temperature_K": 71, "mean_field_temperature_K": 92, "curie_weiss_temperature_K": 92, "model_keeps_the_order": true, "magnon_bandwidth_meV": 585, "spin_wave_stiffness_meV_Å2": 1180, "exchange_stiffness_pJ_per_m": 1.9, "mean_spins_with_what_they_induce_μB": {"O1": 0.07, "O2": 0.13}, "chief_couplings": [{"pair": "O2–O2", "distance_Å": 2.87, "neighbours": 2, "J_meV": 3.32}, {"pair": "O2–O2", "distance_Å": 3.22, "neighbours": 2, "J_meV": 1.05}, {"pair": "O2–O2", "distance_Å": 3.39, "neighbours": 2, "J_meV": 1.71}, {"pair": "O2–O2", "distance_Å": 4.45, "neighbours": 2, "J_meV": 1.62}, {"pair": "O2–O2", "distance_Å": 4.68, "neighbours": 1, "J_meV": 2.6}, {"pair": "O1–O2", "distance_Å": 2.92, "neighbours": 4, "J_meV": 1.53}, {"pair": "O1–O2", "distance_Å": 4.16, "neighbours": 2, "J_meV": 2.99}, {"pair": "O1–O1", "distance_Å": 3.05, "neighbours": 4, "J_meV": 0.35}]}, "ground_state": {"method": "r²SCAN", "program": "dft", "energy_above_hull_meV_per_atom": 118, "magnetic_order": "ferromagnetic"}, "notes_on_the_results": {"notes": ["No d or f shell in it has a moment of over 0.25 μB, so the model takes the atoms with the largest moments for its spins. Such moments needn't act as rigid spins, so its temperatures may be far off.", "An oxide or a halide without a gap is often a false metal, whose couplings can be far from the real crystal's.", "In this calculation it is a metal.", "All of one atom's couplings add up to: O1 +15.9, O2 +26.2 meV. The model fades them out between 12 and 24 Å, and each sum is of the faded ones, though the chief couplings are given whole.", "In the model this order is stable against every small turn, so no spiral, canting or other order lies lower.", "Moments this small change their size as they turn, which the model leaves out, so the temperatures may be wrong by a factor of two or more. Couplings that oppose this order cancel 31% of those that favour it. The Monte Carlo's figure is sensitive to errors in that share.", "The magnons are from linear spin-wave theory without anisotropy. Their stiffness is the geometric mean of three principal values that run from 1100 to 1400 meV Å². The higher magnons would be broadened by the electrons' spin flips. The model holds these small moments at a fixed size, so its magnons may be far off.", "The response is on a k-mesh of 448 points, with a smearing of 0.1 eV.", "A metal's distant couplings converge slowly. In our test on 142 metals of up to 16 atoms, by the force theorem, a k-mesh 1.5 times as fine, with the couplings faded out by 36 Å, changed the mean-field temperature by a median 1%. It changed those stiffnesses and magnon speeds that we would give as values by a median 3%, and one in ten by over 14%, and it reversed the order's stability against small turns in 9 of the metals.", "The remaining notes are on the crystal's structure and ground state.", "The ground state's Fermi level lies about 0.2 eV below a gap of about 4.4 eV, with 1 hole between them for every 15 atoms. The crystal's carriers and moments are those of holes in its anions' p bands. A functional without exact exchange spreads such holes too far, and so can a hybrid on the same symmetric structure. A real crystal would probably trap them, on single anions or in bonds between two, and not be a magnetic metal."]}, "run_times": {"this_property": ["r²SCAN single point (15 atoms, 100 k-points, spin-polarised, light settings): 12 s on 4 vCPUs (AMD EPYC).", "r²SCAN single point with exchange couplings (15 atoms, 448 k-points, spin-polarised): 7.1 min on 16 vCPUs (Intel Xeon).", "UppASD, classical Heisenberg Monte Carlo temperature scan with the model's ground state and spin waves (9 spins and 9,669 couplings per cell, supercells of some thousands of spins): 5.5 min on 4 vCPUs (AMD EPYC).", "Together these used 2.3 vCPU-hours."]}}